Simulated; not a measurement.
{"formula": "La3Mg7In4", "space_group": "C2/m", "property": "relaxed structure and formation energy", "method": {"name": "r²SCAN", "program": "dft", "known_error": "On alloys and other crystals with few anions or none in our tests, it missed measured formation enthalpies by 0.05 eV per atom and volumes by 1.5% on average."}, "notes": ["The hull is built from a list of measured and predicted phases of these elements, in the same method. Most of those were relaxed by a learned potential and then loosely by DFT, which in a few left the potential's cell as it was.", "The states at the Fermi level are averaged over about 0.1 eV.", "A label such as La1 counts that element's sites, in the structure's order.", "The formation energy is relative to double hcp La, hcp Mg and tetragonal In.", "Our list of phases has no other structure of this formula, so none was compared."], "structure": {"cell": {"a": 17.772, "b": 4.829, "c": 10.628, "beta": 125.85}, "sites": [["La", "2a", 0, 0, 0], ["La", "4i", 0.2979, 0, 0.2926], ["Mg", "2c", 0, 0, 0.5], ["Mg", "4i", 0.1559, 0, 0.4288], ["Mg", "4i", 0.3317, 0, 0.9817], ["Mg", "4i", 0.4962, 0, 0.6879], ["In", "4i", 0.129, 0, 0.8456], ["In", "4i", 0.35, 0, 0.7319]], "relaxed_in": "r²SCAN", "before_relaxation": {"source": "a calculated one from the Alexandria database", "space_group": "C2/m", "cell": {"a": 17.746, "b": 4.866, "c": 10.639, "beta": 126.12}, "sites": [["La", "2a", 0, 0, 0], ["La", "4i", 0.2959, 0, 0.2894], ["Mg", "2c", 0, 0, 0.5], ["Mg", "4i", 0.1544, 0, 0.4298], ["Mg", "4i", 0.3358, 0, 0.9836], ["Mg", "4i", 0.496, 0, 0.6816], ["In", "4i", 0.1313, 0, 0.8473], ["In", "4i", 0.351, 0, 0.7315]]}}, "values": {"formation_energy_eV_per_atom": -0.4, "energy_above_hull_meV_per_atom": 10, "cohesive_energy_eV_per_atom": 2.78, "band_gap_eV": 0.0, "states_at_fermi_level_per_eV_per_atom": 0.36, "unenhanced_sommerfeld_coefficient_mJ_per_K2_per_mol_of_atoms": 0.85, "density_g_per_cm3": 4.7, "volume_Å3_per_atom": 26.4, "magnetic_order": "none", "dimensions_of_bonding": 3, "is_polar": false, "nearest_neighbours_Å": {"Mg–In": 2.86, "La–Mg": 3.43, "La–In": 3.45}, "neighbours": {"La1": "6 In (4 at 3.49 and 2 at 3.51 Å) and 6 Mg (2 at 3.70 and 4 at 3.76 Å)", "La2": "10 Mg at 3.43 to 3.78 Å and 5 In (2 at 3.45, 2 at 3.46 and 1 at 3.86 Å)", "Mg1": "2 In at 2.98 Å, 6 Mg (4 at 3.16 and 2 at 3.27 Å) and 4 La at 3.78 Å [cuboctahedron]", "Mg2": "3 In (2 at 2.92 and 1 at 3.04 Å), 5 Mg (1 at 3.27, 2 at 3.28 and 2 at 3.66 Å) and 4 La (2 at 3.52, 1 at 3.57 and 1 at 3.70 Å)", "Mg3": "4 In (3 at 2.86 and 1 at 3.00 Å), 1 Mg at 3.02 Å and 5 La (2 at 3.43, 1 at 3.69 and 2 at 3.76 Å)", "Mg4": "3 In (1 at 2.90 and 2 at 3.09 Å), 5 Mg (1 at 3.02, 2 at 3.16 and 2 at 3.28 Å) and 2 La at 3.54 and 3.57 Å", "In1": "6 Mg at 2.86 to 3.09 Å and 4 La (2 at 3.45, 1 at 3.51 and 1 at 3.86 Å)", "In2": "5 Mg at 2.86 to 3.04 Å and 4 La (2 at 3.46 and 2 at 3.49 Å)"}, "lowest_mixture_of_other_formulas": [{"formula": "La3Mg4In4", "space_group": "Immm", "share_of_atoms": 0.786, "formation_energy_eV_per_atom": -0.523, "structure_is_from": "Alexandria"}, {"formula": "Mg", "share_of_atoms": 0.214}], "energy_above_that_mixture_meV_per_atom": 10}, "notes_on_the_results": {"notes": ["DFT reaches this structure both by itself and after a learned potential has taken the relaxation's first steps. No distortion of lower symmetry was looked for, except any that an order of spins or orbitals brings, so the crystal may be unstable against one.", "The relaxed crystal is itself among the listed phases, one from Alexandria.", "No lower state came from starting with parallel or opposed spins."]}, "run_times": {"relaxation_and_ground_state": ["The learned potential PET-MAD, first guess at the structure, which DFT may not use (14 atoms): 12 s on 4 vCPUs (AMD EPYC).", "r²SCAN single point, 3 runs (14 atoms): from 17 s (96 k-points, light settings) to 57 s (36 k-points, spin-polarised) on 4 vCPUs (Intel Xeon), summing to 2.1 min.", "r²SCAN single point, 9 runs: from 15 s (14 atoms, 240 k-points) to 2.5 min (28 atoms, 48 k-points, spin-polarised, light settings) on 16 vCPUs, summing to 11 min.", "r²SCAN relaxation, 2 runs (14 atoms): 21 s (48 k-points, 3 steps) and 50 s (120 k-points, 7 steps) on 16 vCPUs (Intel Xeon).", "r²SCAN single point with band energies (14 atoms, 135 k-points, bands at 180 k-points): 21 s on 16 vCPUs (AMD EPYC).", "Together these used 3.4 vCPU-hours."]}}